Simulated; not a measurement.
{"formula": "TiPTe", "space_group": "Immm", "property": "optical response and colour of a metal", "method": {"name": "r²SCAN", "program": "dft", "known_error": "In our tests on 21 metals, its reflectance near 633 nm missed the measured one by 4 percentage points in the median, but by 19 to 28 in copper, TiN and AuAl₂, and in an earlier test by 38 in VN."}, "notes": ["The spectrum is that of independent particles, without local fields or spin–orbit coupling. The free electrons' damping isn't calculated, but taken as 0.1 eV. The transitions between bands are smeared by 0.1 eV, and their lifetimes, which would smooth peaks and dips, are left out.", "A reflectance is a flat surface's at normal incidence, and the colour is that of its mirror reflection in daylight. They and ε are means over polarisations. The film is free-standing and has that mean ε, and the sunlight is AM1.5G. The sphere is far smaller than the wavelength, and a value for a range is a mean over photon energy. The dip is the lowest clear local minimum from 390 to 750 nm, and its place is only rough."], "caution": "Some of these results are doubtful; see the notes after them.", "structure": {"cell": {"a": 3.52, "b": 5.468, "c": 12.62}, "sites": [["Ti", "4i", 0, 0, 0.3805], ["P", "4g", 0, 0.3, 0], ["Te", "4j", 0.5, 0, 0.2038]], "relaxed_in": "r²SCAN", "starting_structure": "a calculated one from the Alexandria database"}, "values": {"unscreened_plasma_energy_of_free_electrons_eV": null, "polarisation_of_plasmon_and_onset": "none, as they are those of the mean ε", "lowest_plasmon_eV": null, "interband_onset_eV": null, "reflectance_percent": {"450 nm": 51, "550 nm": 47, "633 nm": 46, "650 nm": 46}, "permittivity_at_633_nm": {"ε1": 12, "ε2": 16}, "dip_in_reflectance": {"wavelength_nm": 740, "reflectance_percent": 46}, "interband_ε2": {"0.5 eV": 24, "0.75 eV": 17, "1 eV": 25, "1.25 eV": 24, "1.5 eV": 19, "2 eV": 16, "3 eV": 21, "5 eV": 8.5}, "colour_CIELAB": {"L*": 74, "a*": 1, "b*": -4, "C*": 4}, "sunlight_absorbed_by_an_opaque_piece_percent": 51, "daylight_through_a_10_nm_film_percent": 24, "width_of_hyperbolic_range_eV": 0.0, "absorption_of_a_small_sphere_in_water_um2_per_um3": {"400 to 700 nm": 9.6, "700 to 1350 nm": 4.0}, "mean_interband_ε2_from_800_to_2500_nm": 22}, "ground_state": {"method": "r²SCAN", "program": "dft", "energy_above_hull_meV_per_atom": 68, "magnetic_order": "none"}, "notes_on_the_results": {"notes": ["In this method it is a semimetal, whose few free carriers depend on how the Fermi level is smeared. Their plasma energy comes out about 1.1 eV (1.3 along a, 1.0 along b and 1.1 along c), which is too rough to count as a value, and the plasmon gets none either.", "Up to 8 eV, the mean ε₂ of the transitions between bands has local peaks of 26 at 1.1 eV and 22 at 2.8 eV. It is already over 1 at 0.3 eV, the lowest energy that is looked at, so no onset is given.", "At 633 nm, depending on the polarisation, it reflects 50% along a, 46% along b and 43% along c, a contrast of 7 points.", "The absorption of a small sphere of it in water has no strong, clear peak between 0.5 and 5 eV, but rises to 60 μm² per μm³ by 5 eV. The sphere's plasmon needs ε₁ near −3.5 and a small ε₂.", "From 3.06 eV to 3.94 eV, ε₁ is negative for one polarisation and positive for another, and that is the widest of several such stretches. But to count as hyperbolic it has to be larger in size than ε₂ in both, and no such range is 0.05 eV wide. Within that stretch it comes nearest at 3.80 eV, where ε is 0.04 + 13i along a, −2.2 + 16i along b and 1.8 + 15i along c."]}, "run_times": {"this_property": ["r²SCAN single point with independent-particle optics (6 atoms, 480 k-points, 240-point k-mesh for the optics, 80 bands, k·p interpolation between the k-points): 53 s on 4 vCPUs (AMD EPYC)."]}}